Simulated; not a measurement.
{"formula": "NbHTeS", "space_group": "R3m", "property": "orbital make-up of the electronic states", "method": {"name": "r²SCAN+rVV10, with Löwdin's projections of the states", "program": "our DFT code", "known_error": "In our tests on 61 crystals, our DFT code and VASP agreed within 0.05 eV on a centre and 1 point on a share nine times in ten, but another choice of orbitals often changes a share by 10 to 60% of itself, and typically moves a centre by 0.1 eV, or by 0.3 for an early metal's d and 0.7 for a metal's p."}, "notes": ["Our DFT code projects the states on free atoms' orbitals, made orthogonal by Löwdin's method, and our own script averages over energy, so counts and shares are approximate.", "A shell's centre is the mean energy of the middle 80% of its filled states, over all its element's atoms, and its marks are the means around their 10% and 90% points. Its count includes its share of the bonds, so a formally empty shell has one too.", "Energies are from the valence-band top, and states are counted down to −12 eV, or −17 for Nb 4d, Te 5s, Te 5p and S 3p. A shell may have gaps between its marks, so its centre is a mean and needn't be a level. Weight in a distant band can pull a mark far out, and the centre too.", "The shares of the highest filled and the lowest empty state are means over any states that are degenerate with them. Those within 0.3 eV can differ, since a flatter band nearby can outweigh that state.", "The rest of the states lies in shells that aren't named, such as most elements' outer s, or in no orbital, as between the atoms. Most metals' empty p shells aren't projected on, so their neighbours' counts and shares take in part of that weight.", "These states are calculated without spin–orbit coupling, which would split Te 5p.", "The remaining notes are on the crystal's structure and ground state.", "The gap in r²SCAN+rVV10 is typically 20 to 30% too narrow, by our tests.", "With spin–orbit coupling a gap in r²SCAN+rVV10 is usually too narrow, so it needn't be nearer the real one than the gap without."], "structure": {"cell": {"a": 3.461, "c": 20.199}, "sites": [["Nb", "3a", 0, 0, 0], ["H", "3a", 0, 0, 0.3254], ["Te", "3a", 0, 0, 0.5667], ["S", "3a", 0, 0, 0.7432]], "relaxed_in": "r²SCAN+rVV10", "starting_structure": "a calculated one from the Open Quantum Materials Database"}, "values": {"filled_shells": {"Nb 4d": {"electrons_per_atom": 4.1, "centre_eV": null, "lower_mark_eV": null, "upper_mark_eV": -0.8}, "H 1s": {"electrons_per_atom": 1.0, "centre_eV": -5.91, "lower_mark_eV": -6.9, "upper_mark_eV": -2.5}, "Te 5s": {"electrons_per_atom": 1.8, "centre_eV": -10.91, "lower_mark_eV": -12.3, "upper_mark_eV": -5.7}, "Te 5p": {"electrons_per_atom": 4.0, "centre_eV": -2.6, "lower_mark_eV": -5.6, "upper_mark_eV": -0.7}, "S 3p": {"electrons_per_atom": 4.4, "centre_eV": -3.0, "lower_mark_eV": -5.0, "upper_mark_eV": -1.1}}, "shares_within_0.3_eV_of_the_valence_band_top_percent": {"Nb 4d": 31, "S 3p": 29, "Te 5p": 28, "H 1s": 6, "Te 5s": 2, "the rest": 4}, "shares_within_0.3_eV_of_the_conduction_band_bottom_percent": {"Nb 4d": 62, "Te 5p": 21, "S 3p": 9, "Te 5s": 2, "H 1s": 1, "the rest": 5}, "shares_of_the_highest_filled_state_percent": {"Nb 4d": 31, "S 3p": 29, "Te 5p": 27, "H 1s": 7, "Te 5s": 1, "the rest": 4}, "shares_of_the_lowest_empty_state_percent": {"Nb 4d": 64, "Te 5p": 20, "S 3p": 9, "Te 5s": 2, "H 1s": 1, "the rest": 4}}, "ground_state": {"method": "r²SCAN+rVV10", "program": "our DFT code", "energy_above_hull_meV_per_atom": 4, "magnetic_order": "none"}, "notes_on_the_results": {"notes": ["Part of Nb 4d lies far down, among the s bands, which pull its lower mark down to −8.5 eV, and can pull its centre too, which comes out at −3.42 eV, so neither is given as a value."]}, "run_times": {"this_property": ["Our DFT code, r²SCAN+rVV10 single point with density of states (4 atoms, 9×9×9 k-mesh, 19×19×19 k-mesh for the density of states): 22 s on 16 vCPUs (Intel Xeon)."]}}